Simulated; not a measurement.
{"formula": "Ca5Sn2P6", "space_group": "Pbam", "property": "Bader charges", "method": {"name": "r²SCAN, with Bader's analysis of the density", "program": "our DFT code", "known_error": "In our tests on over 100 crystals, our DFT code's and VASP's mean charges of an element differed by 0.01 e in the median, and by about 0.3 e at most, in perchlorates, where our DFT code's match a calculation with all the electrons."}, "notes": ["Sites are numbered by element in the order of the structure's list, and are given only where an element's atoms differ by 0.05 e or more.", "A Bader charge is not an oxidation state: in a salt it's usually smaller, and in an alloy it also counts how the atoms share the space.", "Our own script averages the atoms' charges, and gives any maximum of the density on a bond between two like atoms of a non-metal or metalloid to those atoms.", "The values leave out spin–orbit coupling."], "values": {"mean_charges_e": {"Ca": 1.45, "Sn": 0.84, "P": -1.49}, "charges_of_unlike_sites_e": {"P1": -1.27, "P2": -1.57, "P3": -1.64}, "mean_basin_volumes_Å3": {"Ca": 14.1, "Sn": 21.1, "P": 33.0}}, "structure": {"cell": {"a": 11.554, "b": 13.368, "c": 4.018}, "sites": [["Ca", "2a", 0, 0, 0], ["Ca", "4g", 0.1196, 0.2385, 0], ["Ca", "4g", 0.125, 0.57, 0], ["Sn", "4h", 0.2162, 0.8946, 0.5], ["P", "4g", 0.1305, 0.803, 0], ["P", "4h", 0.0694, 0.3871, 0.5], ["P", "4h", 0.1699, 0.0786, 0.5]], "relaxed_in": "r²SCAN", "starting_structure": "a calculated one from the Open Quantum Materials Database"}, "ground_state": {"method": "r²SCAN", "program": "our DFT code", "energy_above_hull_meV_per_atom": 2, "magnetic_order": "none"}, "notes_on_the_results": {"notes": ["The remaining notes are on the crystal's structure and ground state.", "At its size, the gap in r²SCAN is typically 20 to 40% too narrow, by our tests, and can be under half the real one."]}, "run_times": {"this_property": ["Our DFT code, r²SCAN single point with Bader charges (26 atoms, 72 k-points): 21 s on 16 vCPUs (AMD EPYC)."]}}